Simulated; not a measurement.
{"material": "amorphous Si₈₃B₁₇ oxynitride with 60% N", "nominal_atomic_percent": {"B": 6.87, "N": 35.74, "O": 23.83, "Si": 33.56}, "how_its_cells_were_made": "The learned potential PET-MAD-S 1.6 cooled 6 melts of about 102 atoms (starting temperature 3900 to 4300 K) at 110 to 120 K/ps, with its pressure corrected to DFT's, to 45% of their starting temperature, and then to 300 K in a few ps. VASP, in r²SCAN+rVV10 without spin, then relaxed each glass's atoms and volume at 0 K. Springs kept the hot anions from pairing. So fast a quench leaves more disorder than a real glass has, and the composition may really crystallise or unmix.", "caution": "Some of these results are doubtful; see the notes after them.", "cell": "Number 5 of 6. One cell's values scatter about the glass's.", "atoms_in_the_cell": {"B": 7, "N": 37, "O": 25, "Si": 35}, "structure": {"method": "A learned potential's quench, last relaxed in r²SCAN+rVV10 by our DFT code.", "cubic_cell_side_angstrom": 10.749, "positions_angstrom": {"B": [[4.65, 8.41, 5.37], [8.17, 4.33, 6.13], [8.92, 2.25, 6.39], [5.69, 4.86, 9.15], [1.77, 6.79, 4.24], [5.48, 2.58, 8.45], [6.89, 9.78, 5.88]], "N": [[5.89, 9.09, 5.07], [4.08, 5.95, 1.98], [5.1, 6.32, 6.82], [9.14, 1.46, 5.43], [9.16, 5.57, 3.21], [3.41, 2.34, 4.64], [10.52, 4.2, 0.88], [4.39, 7.1, 4.6], [2.12, 3.52, 6.83], [3.93, 7.65, 8.95], [3.18, 3.12, 1.88], [6.98, 1.44, 1.02], [6.28, 6.17, 9.39], [7.83, 3.75, 2.26], [9.05, 2.45, 9.6], [8.47, 6.05, 0.72], [4.68, 2.32, 7.24], [4.33, 10.28, 8.23], [9.44, 0.79, 2.85], [9.9, 7.53, 4.79], [0.81, 3.63, 9.43], [8.57, 3.36, 7.11], [0.35, 1.26, 7.92], [2.06, 5.97, 5.24], [2.54, 0.52, 6.31], [10.42, 7.71, 1.87], [6.72, 10.22, 9.78], [0.04, 1.19, 0.09], [8.59, 7.95, 9.98], [3.56, 8.48, 6.33], [3.41, 0.4, 3.12], [2.1, 7.65, 3.26], [2.37, 6.13, 7.64], [8.83, 10.17, 0.87], [4.88, 8.68, 2.53], [0.03, 10.13, 5.69], [6.41, 3.7, 8.73]], "O": [[8.64, 5.14, 9.06], [2.33, 5.62, 10.45], [6.5, 5.7, 4.07], [5.37, 1.67, 9.48], [8.21, 5.71, 6.28], [7.78, 3.79, 4.97], [4.61, 0.07, 0.73], [0.98, 1.24, 4.18], [8.18, 9.51, 5.53], [2.71, 1.67, 8.78], [6.87, 10.42, 2.98], [10.65, 5.33, 6.61], [4.3, 4.87, 9.15], [2.63, 9.01, 1.25], [4.56, 4.42, 5.33], [6.39, 8.42, 7.93], [1.68, 9.47, 8.02], [9.64, 7.87, 7.16], [5.57, 2.45, 3.04], [7.76, 8.01, 3.09], [0.09, 6.51, 10.2], [6.67, 10.66, 6.92], [9.29, 10.33, 8.96], [0.67, 10.08, 2.17], [5.55, 3.92, 0.86]], "Si": [[3.94, 7.26, 2.9], [7.74, 4.73, 3.67], [1.49, 5.09, 6.63], [6.01, 9.97, 8.25], [1.06, 10.66, 6.99], [3.26, 8.97, 7.96], [3.75, 3.19, 6.02], [9.7, 7.23, 0.38], [9.63, 6.52, 6.22], [6.46, 2.89, 1.75], [3.18, 6.08, 9.14], [9.99, 1.0, 9.22], [3.93, 2.15, 3.01], [9.08, 4.79, 1.66], [6.4, 8.93, 3.38], [1.5, 2.6, 8.22], [1.25, 8.58, 2.07], [3.64, 0.97, 7.63], [0.79, 5.05, 10.42], [9.64, 8.91, 5.85], [10.22, 0.73, 4.45], [4.11, 4.4, 1.55], [2.53, 0.91, 4.6], [7.88, 6.34, 9.89], [9.26, 7.28, 3.22], [5.37, 5.8, 5.21], [5.47, 7.15, 8.26], [10.29, 0.22, 1.43], [3.37, 6.76, 6.29], [7.95, 0.38, 2.03], [5.89, 0.68, 10.68], [8.31, 9.61, 10.09], [3.86, 9.98, 1.91], [10.46, 2.86, 10.58], [8.15, 3.62, 8.73]]}}, "density": {"method": "The volume that VASP's r²SCAN+rVV10 gave after the learned potential's quench.", "known_error": "It was 4% from the measured density (root mean square) in 45 oxide glasses and dense films.", "g_per_cm3": 2.64}, "thermal_conductivity": {"method": "Calculated by the harmonic theory of Allen and Feldman, in r²SCAN+rVV10 without spin, by our plane-wave PAW DFT code. That relaxed the cell's atoms again at its volume, to 0.003 eV/Å, and found its force constants by perturbation theory, at 500 eV and Γ. They were interpolated to 4×4×4 wavevectors, with the long-ranged forces of the Born charges. A mode's diffusivity sums its couplings to the others by the heat flux, and we gave that sum's delta function a Gaussian's standard deviation of 1.7 meV, which is four spacings of the lower half of the modes. The modes have Bose–Einstein statistics, and the structure is frozen at every temperature. Anharmonicity, the long free paths of sound waves, any electrons' heat and a film's interfaces are left out.", "known_error": "It usually reads low, and it failed its check on films. For about 55 bulk oxide glasses at room temperature, it gave a median 0.8 of the measured value, and 0.65 to 1.1 for eight in ten. About a quarter of those were measured as diffusivities, which we multiplied by our own heat capacities. For 19 oxide and nitride films the median was 0.8 too, but that range was 0.5 to 1.6, and it predicted the changes between one laboratory's films no better than assuming none. In–Zn and In–Ga–Zn oxides read 0.45 to 0.75, and no oxide of Hf or Zr could be checked. Other temperatures are nearly unchecked, and the cold values can be much lower still, as Si₃N₄'s was at 100 K.", "at_300_k_w_per_m_k": 1.05, "along_x_y_and_z_at_300_k_w_per_m_k": [1.12, 1.14, 0.888], "by_temperature_w_per_m_k": {"100 K": 0.415, "150 K": 0.64, "200 K": 0.814, "250 K": 0.948, "300 K": 1.05, "400 K": 1.2, "500 K": 1.29, "600 K": 1.35}}, "dielectric_response": {"method": "Perturbation theory in r²SCAN+rVV10 by our DFT code, on a shifted 2×2×2 mesh, with the ions' part from the harmonic modes at Γ. One soft mode can dominate that part in a cell.", "known_error": "These weren't themselves checked against measurements. In 356 oxide cells both constants were a median 2% above those of a method in VASP, whose static constant erred by about 25% against measured oxides. That one was 1.6 to 1.8 times too high for five of nine films with much La or Zr, and only 0.4 to 0.6 of the four highest measured constants, those of Nb₂O₅, SrTa₂O₆, LaLuO₃ and a bismuth borate.", "electronic_dielectric_constant": 3.21, "static_dielectric_constant": 6.06, "mean_born_charges_e": {"B": 2.09, "N": -2.18, "O": -1.86, "Si": 3.21}}, "notes_on_the_results": {"caution": ["In this cell, as last relaxed in r²SCAN+rVV10 by our DFT code, boron has only two neighbours within 2 Å at 2 of 7 sites. The learned potential's fast quench often leaves such atoms, which a real glass needn't have. In r²SCAN+rVV10, cells with them typically have a harmonic mode at 1,800 to 2,100 cm⁻¹, which cells without them lack."]}, "run_times": ["r²SCAN+rVV10 relaxation, perturbation theory with a field and Allen–Feldman sums in our DFT code (104 atoms): 366 s on 16 vCPUs (AMD EPYC)."]}